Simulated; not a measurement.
{"formula": "CaSi2B2O8", "space_group": "Pnma", "property": "spin–orbit splittings at the band edges", "method": {"name": "r²SCAN with spin–orbit coupling", "program": "dft", "known_error": "In our tests on 11 semiconductors with no atom heavier than tellurium, r²SCAN's split-off energies were typically 5% under the measured ones (in Carrier and Wei, arXiv:cond-mat/0403409), while its gaps are usually too narrow, and its spin splittings have had only one test against measurement (Sakano et al., arXiv:1205.3005)."}, "notes": ["The bands, and so the gap, were made self-consistent with spin–orbit coupling, with no atom moved.", "The crystal has an inversion, which with time reversal keeps every level twofold, so no band's spins are split.", "The remaining notes are on the crystal's structure and ground state.", "The gap in r²SCAN is typically 20 to 30% too narrow, by our tests."], "structure": {"cell": {"a": 8.038, "b": 7.734, "c": 8.773}, "sites": [["Ca", "4c", 0.1146, 0.25, 0.0769], ["Si", "8d", 0.0531, 0.0556, 0.6925], ["B", "8d", 0.2418, 0.0794, 0.4195], ["O", "4c", 0.3168, 0.25, 0.4288], ["O", "4c", 0.4859, 0.25, 0.8366], ["O", "8d", 0.1009, 0.0786, 0.3142], ["O", "8d", 0.126, 0.0423, 0.865], ["O", "8d", 0.1935, 0.0035, 0.5681]], "relaxed_in": "r²SCAN", "starting_structure": "a measured one from the Crystallography Open Database"}, "values": {"r²SCAN_gap_without_the_coupling_eV": 6.48, "r²SCAN_gap_with_the_coupling_eV": 6.48, "valence_top_at": "Γ", "conduction_bottom_at": "Γ", "valence_spin_splitting_meV": 0, "valence_spin_splitting_coefficient_α_eV_Å": 0, "conduction_spin_splitting_meV": 0, "conduction_spin_splitting_coefficient_α_eV_Å": 0}, "ground_state": {"method": "r²SCAN", "program": "dft", "energy_above_hull_meV_per_atom": 0, "magnetic_order": "none"}, "notes_on_the_results": {"notes": ["Without the coupling, neither edge is a threefold level that lies clear of the other bands, so no split-off energy is given."]}, "run_times": {"this_property": ["r²SCAN+SOC single point with band energies (52 atoms, 3×3×3 k-mesh, with a search for the band edges over many further k-points): 35 s on 16 vCPUs (AMD EPYC)."]}}